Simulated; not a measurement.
{"formula": "Ca3WO6", "space_group": "P2_1/c", "property": "relaxed structure and ground state", "method": {"name": "LAK", "program": "VASP 6.6.1", "in_general": "The crystal is relaxed with density functional theory in VASP, a plane-wave PAW code, using LAK, a meta-GGA functional, with spin. DFT starts from a learned potential's guess (PET-MAD or PET-OMat) where that lies near the starting structure, and from the starting structure too where the guess goes far. A few collinear magnetic orders are tried wherever a moment survives, and the relaxation keeps the starting symmetry unless such an order lowers it. All this is at 0 K, for perfectly ordered crystals, without zero-point energy, spin–orbit coupling, a Hubbard U or long-range dispersion forces. VASP gives the energies, forces and stresses, and our own optimiser moves the atoms and the cell, with the stress corrected for the finite cutoff."}, "values": {"volume_Å3_per_atom": 13.03, "density_g_per_cm3": 5.1, "formation_energy_eV_per_atom": -3.093, "band_gap_eV": 3.77, "least_direct_gap_eV": 4.02, "magnetic_order": "none"}, "structure": {"cell": {"a": 5.558, "b": 5.835, "c": 9.746, "beta": 124.48}, "sites": [["Ca", "2a", 0, 0, 0], ["Ca", "4e", 0.2276, 0.0578, 0.7437], ["W", "2d", 0.5, 0, 0.5], ["O", "4e", 0.1662, 0.1754, 0.4491], ["O", "4e", 0.2611, 0.7253, 0.4281], ["O", "4e", 0.3918, 0.0547, 0.2757]], "relaxed_in": "LAK", "starting_structure": "a measured one from the Crystallography Open Database", "before_relaxation": {"space_group": "P2_1/c", "cell": {"a": 5.552, "b": 5.81, "c": 9.728, "beta": 124.61}, "sites": [["Ca", "2a", 0, 0, 0], ["Ca", "4e", 0.2294, 0.0569, 0.7442], ["W", "2d", 0.5, 0, 0.5], ["O", "4e", 0.1676, 0.1755, 0.4505], ["O", "4e", 0.2641, 0.7248, 0.4306], ["O", "4e", 0.387, 0.0526, 0.2746]]}}, "measured": ["Measured at an unlisted temperature: a = 5.552 Å, b = 5.810 Å, c = 9.728 Å and β = 124.61° (Day et al., Journal of Solid State Chemistry, 2011; COD 1563081). The relaxed volume is 0.9% larger. In the measured cell, the relaxed fractional coordinates put every atom within 0.03 Å of its measured place."], "notes_on_the_results": {"notes": ["Relaxed Ca₃WO₆: space group P2_1/c, 20 atoms in the primitive cell, 13.03 Å³ per atom, 5.10 g/cm³", "Neighbours: Ca1 has 6 O (2 at 2.28, 2 at 2.33 and 2 at 2.34 Å) [CaO₆ octahedron, angles 85 to 95°]. Ca2 has 8 O at 2.32 to 2.99 Å [1 more O at 3.40 Å]. W has 6 O (2 at 1.92 and 4 at 1.94 Å) [WO₆ octahedron]. O1 has 1 W at 1.92 Å and 4 Ca (2 at 2.28 to 2.35 and 2 at 2.71 to 2.78 Å). O2 has 1 W at 1.94 Å and 4 Ca (3 at 2.34 to 2.58 and 1 at 2.99 Å). O3 has 1 W at 1.94 Å and 3 Ca (1 at 2.32, 1 at 2.33 and 1 at 2.39 Å). The shortest Ca–Ca distance is 3.24 Å and Ca–W 3.30 Å.", "Formation energy: −3.093 eV per atom, from fcc Ca (space group Fm-3m), bcc W (space group Im-3m) and O₂ molecules.", "Magnetism: no moments survive from a start with parallel spins.", "Band gap (LAK): 3.77 eV, indirect, from the zone-boundary point k = (0.5, 0, 0) to Γ. The least direct gap is 4.02 eV, at a point near k = (0.07, 0, −0.07). Here k is in the reciprocal axes of the conventional cell."]}, "run_times": {"this_calculation": ["VASP, LAK single point (20 atoms, 24 k-points, spin-polarised, light settings): 22 min on 4 vCPUs (Intel Xeon).", "VASP, LAK single point (20 atoms, 72 k-points): 3.0 min on 16 vCPUs (AMD EPYC).", "The learned potential PET-OMat, finite-difference Hessian to precondition DFT's relaxation (20 atoms): 8 s on 4 vCPUs (Intel Xeon).", "VASP, LAK relaxation (20 atoms, 24 k-points, 3 steps): 3.8 min on 16 vCPUs (AMD EPYC).", "VASP, LAK single point with band energies (20 atoms, 36 k-points, bands at 168 k-points): 19 min on 16 vCPUs (AMD EPYC).", "Together these used 8.3 vCPU-hours."]}}